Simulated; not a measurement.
{"formula": "NbN", "space_group": "Fm-3m", "property": "electron–phonon coupling and superconductivity", "method": {"name": "An attempt at harmonic phonons and their coupling to the electrons by linear response in r²SCAN, without spin–orbit coupling", "program": "dft", "known_error": "In our tests, several metals that have been made had an imaginary phonon in PBEsol, and of the 48 that didn't, three had one in r²SCAN."}, "notes": ["The remaining notes are on the crystal's structure and ground state.", "A real form can lie above another if it is made at high pressure or temperature. DFT can also misrank two forms, as r²SCAN puts rutile above anatase, and hcp Co above bcc."], "caution": "The crystal's structure or ground state is in some doubt; see the notes after the results.", "values": {"electron_phonon_coupling_lambda": null, "superconducting_temperature_K": null}, "structure": {"cell": {"a": 4.411}, "sites": [["Nb", "4a", 0, 0, 0], ["N", "4b", 0.5, 0.5, 0.5]], "relaxed_in": "r²SCAN", "starting_structure": "a measured one from the Crystallography Open Database"}, "measured": ["The measured electron–phonon coupling is 1.46, by tunnelling spectroscopy, on a sputtered film (from a paper on the web site osti.gov).", "Another published value of the electron–phonon coupling is 0.906, from a critical temperature of 14.94 K, by McMillan's formula (assessed by Chen et al., arXiv:cond-mat/0401163, 2004).", "The measured superconducting critical temperature is 17.3 K (quoted by Babu and Guo, arXiv:2305.17999, 2023).", "The coupling isn't measured directly. It is fitted to a tunnelling spectrum, or worked out from the critical temperature with an assumed Coulomb repulsion."], "ground_state": {"method": "r²SCAN", "program": "dft", "energy_above_hull_meV_per_atom": 231, "magnetic_order": "none"}, "notes_on_the_results": {"notes": ["No value is given. In r²SCAN it has an imaginary harmonic phonon, of 10.1i meV at q = (0.6, 0.2, 0.2) in the reciprocal axes of the cell that is given. The crystal may distort, or be held by its atoms' own motion, or the functional may be wrong. In that phonon, Nb has 62% of the atoms' mean square displacement and N 38%. Of the mean square motion between Nb and its nearest neighbours (N), 12% is along the bonds and the rest across them. The run stops at the first plainly imaginary phonon, so any that it hadn't reached may be more so.", "The remaining notes are on the crystal's structure and ground state.", "The crystal lies 231 meV per atom above another structure of this formula, one built by analogy with a form of TaN, in space group P-62m.", "Another structure of this formula, one from the Materials Project in space group P-6m2, lies 225 meV per atom below the crystal."]}, "run_times": {"this_property": ["r²SCAN single point (2 atoms, 432 k-points): 1 s on 4 vCPUs (Intel Xeon).", "r²SCAN relaxation, 2 runs (2 atoms): 5 s (16×16×16 k-mesh, 4 steps) and 10 s (21×21×21 k-mesh, 3 steps) on 4 vCPUs.", "r²SCAN DFPT electron–phonon coupling with its ground state, Boltzmann resistivity and Eliashberg equations, stopped early after an imaginary phonon (2 atoms, 15×15×15 k-mesh, 5×5×5 q-mesh): 2.3 min on 16 vCPUs (AMD EPYC).", "Together these used 38 vCPU-minutes."]}}